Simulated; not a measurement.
{"formula": "Ag2SeO3", "space_group": "P2_1/c", "property": "point defect", "of": {"defect": "Pr on Ag's site", "site": ["Ag", "4e", 0.2217, 0.7492, 0.0965]}, "method": {"name": "r²SCAN supercell at one k-point, searched from several starting structures in PBEsol, corrected for its size, and set against HSE06's band edges, with the 4f electrons of Pr held in the core, as many as Pr³⁺ has", "program": "VASP 6.6.1, with our DFT code for the band edges and the permittivity, and pydefect 0.10.1 for the correction", "known_error": "This sort of defect wasn't checked systematically, but donors' levels deeper than 0.1 eV were 0.4 eV from measured ones on average, and anion vacancies' 0.6 eV; any level at which the 4f shell of Pr gains or loses an electron is missing, and so is any charge that needs one; formation energies were 0.5 eV off for Schottky and Frenkel pairs, nearly all in halides, and a like calculation of neutral oxygen vacancies was 0.8 eV off."}, "notes": ["Charges from +2 to 0 were calculated, in a supercell of 96 atoms whose images lie 11.9 Å apart. There, at one mean-value k-point, away from Γ, VASP relaxed eleven defect structures with PBEsol, and then, with r²SCAN, the best at each charge that the defect held. A relaxation stops, often at its first step in the second functional, once it is predicted to gain under 4 meV more in the first or 8 meV in the second, and that gain is counted. One that runs out of steps may have up to 50 meV left. The size correction (after Kumagai and Oba) uses a static permittivity of 8.4 to 11.7 by axis. Of two sites it is on the one that is lowest at a charge of +2, by 0.40 eV in PBEsol. Its other charges were started only there, and on another site its levels may differ.", "Only the nearest neighbours are listed, so longer bonds may be left out.", "The remaining notes are on the crystal's structure and ground state.", "r²SCAN puts Cu's and Ag's filled d levels too high, so such a compound's gap is typically 0.8 to 1.5 eV too narrow, and can close."], "caution": "Some of these results are doubtful; see the notes after them.", "structure": {"cell": {"a": 4.821, "b": 10.358, "c": 6.986, "beta": 89.7}, "sites": [["Ag", "4e", 0.2293, 0.0848, 0.1271], ["Ag", "4e", 0.2217, 0.7492, 0.0965], ["Se", "4e", 0.2515, 0.0924, 0.6578], ["O", "4e", 0.1034, 0.6064, 0.8557], ["O", "4e", 0.2739, 0.5347, 0.313], ["O", "4e", 0.3124, 0.2186, 0.812]], "relaxed_in": "r²SCAN", "starting_structure": "a calculated one from the Materials Project"}, "values": {"stable_charges": null, "transition_levels": null, "formation_energy_with_fermi_level_at_valence_band_top_eV": null, "formation_energy_with_fermi_level_in_mid_gap_eV": null}, "ground_state": {"method": "r²SCAN", "program": "our DFT code", "energy_above_hull_meV_per_atom": 0, "magnetic_order": "none"}, "notes_on_the_results": {"notes": ["The band edges are HSE06's, by our DFT code, 3.3 eV apart. Aligned by the mean electrostatic potential, HSE06's valence-band top lies 0.82 eV below r²SCAN's, and its conduction-band bottom 0.35 eV above r²SCAN's, whose gap is 2.18 eV with the supercell's settings. Unless it is said below, a deep level stays put while those edges move, so its depth changes by that edge's shift.", "The defect's levels aren't settled, since at a charge of 0 the whole cell rearranged. Started from the same rearrangement, the perfect supercell gains nothing that matters in PBEsol, so the rearrangement is the defect's own, and reaches too far for this cell.", "The study goes on without counting those runs of the defect, so none of the numbers below is settled. That leaves no calculated state at a charge of 0, though one there may be stable. It may lie far lower, so any formation energy below may be far too high, and any charge beyond those that were calculated is a guess. As the Fermi level rises through the gap, the defect's charge goes from +2 to +1, then 0. (+2/+1) isn't settled: at a charge of +1, no state was found that holds its electron, but with a calculated band mass of 0.93 free-electron masses that would be bound too tightly for a hydrogen-like model. (+1/0) isn't settled: at a charge of +1, no state was found that holds its electron, but with a calculated band mass of 0.93 free-electron masses that would be bound too tightly for a hydrogen-like model. It isn't known whether the defect can turn negative.", "At a charge of +2, it has 8 O at 2.41 to 2.74 Å, where Ag had 5 O at 2.31 to 2.70 Å, and lies 0.3 Å off the site, and 2 O atoms have moved 0.9 Å towards the defect's site.", "Formation energy, not settled: 2.06 eV with the Fermi level in mid-gap (−1.29 eV at the valence-band top and 5.02 eV or less at the conduction-band bottom), with chemical potentials, counted from the elements at 0 K, of −8.92 eV for Pr and 0.00 eV for Ag, in equilibrium with elemental Ag, solid Ag₂Se from the Materials Project and solid Pr₂(SeO₃)₃ from the Materials Project. By these energies the crystal can't form from O₂ at 1000 K and 1 bar (−1.10 eV for O), so the growth that needs the least of that gas is taken, whether or not it is the best. Where the energy is below zero, the defect would form until it had moved the Fermi level. The competing phases have Pr only as trivalent, so a real phase with another valence could raise the defect's least cost.", "At a charge of +1 and 0 at least one starting structure didn't settle, or rearranged the whole cell, and is left out. The 4f electrons of Pr are held in the core, so any band edge, level or trapping that they would bring is left out.", "These further numbers aren't settled. A state at a charge of +1 isn't counted, since some of the charge is in a band. A state at a charge of 0 isn't counted, since the whole cell rearranged. If they are counted, then by r²SCAN's own states, at +2, +1 and 0, the metastable (+1/0) lies 1.17 eV below the conduction-band bottom, (+2/0) lies 0.74 eV below the conduction-band bottom and the metastable (+2/+1) lies 0.32 eV below the conduction-band bottom. A carrier in a wide orbital is counted from its band edge there, and moves with it from r²SCAN to HSE06. The energy of so spread an electron depends on the cell. At its one k-point, the perfect crystal's lowest empty level lies 0.18 eV above the conduction-band bottom."]}, "run_times": {"this_property": ["Our DFT code, r²SCAN single point (24 atoms, 36 k-points): 17 s on 4 vCPUs (AMD EPYC).", "Our DFT code, HSE06 single point with band energies (24 atoms, 45 k-points, bands at 3 k-points): 5.8 min on 16 vCPUs (AMD EPYC).", "Our DFT code, r²SCAN single point with band energies (24 atoms, 72 k-points, bands at 4 k-points): 13 s on 16 vCPUs (AMD EPYC).", "Our DFT code, r²SCAN DFPT Γ-point phonons, permittivity and Born charges with their ground state (24 atoms, 48 k-points, further k-points of its own for the field's response): 2.4 min on 16 vCPUs (AMD EPYC).", "pydefect, finite-size charge corrections, 8 runs: 2 to 3 s each on 4 vCPUs (AMD EPYC), summing to 23 s.", "Its runs, timed or not, include those on the perfect crystal, and any on an element, but not those behind its hull of competing phases."]}}